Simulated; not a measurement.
{"formula": "Tl3TaS4", "space_group": "I-43m", "property": "relaxed structure and ground state", "method": {"name": "SCAN", "program": "VASP 6.6.1", "in_general": "The crystal is relaxed with density functional theory in VASP, a plane-wave PAW code, using SCAN, a meta-GGA functional, with spin. DFT starts from a learned potential's guess (PET-MAD or PET-OMat) where that lies near the starting structure, and from the starting structure too where the guess goes far. A few collinear magnetic orders are tried wherever a moment survives, and the relaxation keeps the starting symmetry unless such an order lowers it. All this is at 0 K, for perfectly ordered crystals, without zero-point energy, spin–orbit coupling, a Hubbard U or long-range dispersion forces. VASP gives the energies, forces and stresses, and our own optimiser moves the atoms and the cell, with the stress corrected for the finite cutoff.", "caveats": ["Spin–orbit coupling, which is left out, may narrow this gap. In our tests on 202 insulators with thallium, pooled over methods from PBE and r²SCAN to hybrids and G₀W₀, it took 0.15 eV off the gap in the median, and up to 1.0."]}, "structure": {"cell": {"a": 7.709}, "sites": [["Tl", "6b", 0, 0.5, 0.5], ["Ta", "2a", 0, 0, 0], ["S", "8c", 0.17, 0.17, 0.17]], "relaxed_in": "SCAN", "starting_structure": "a measured one from the Crystallography Open Database", "before_relaxation": {"space_group": "I-43m", "cell": {"a": 7.67}, "sites": [["Tl", "6b", 0, 0.5, 0.5], ["Ta", "2a", 0, 0, 0], ["S", "8c", 0.18, 0.18, 0.18]]}}, "values": {"volume_Å3_per_atom": 28.63, "density_g_per_cm3": 6.69, "formation_energy_eV_per_atom": -0.771, "band_gap_eV": 2.77, "least_direct_gap_eV": 2.89, "magnetic_order": "none"}, "measured": ["Measured at an unlisted temperature: a = 7.670 Å (Crevecoeur, Acta Crystallographica 17, 757, 1964; COD 2310548). The relaxed volume is 1.5% larger. In the measured cell, the relaxed fractional coordinates put every atom within 0.14 Å of its measured place. One Ta atom's 4 nearest S in the measured crystal lie at a mean of 2.39 Å, and in the relaxed one the same atoms lie at a mean of 2.27 Å. Either the calculation or the measurement may be at fault, since published coordinates are often much less sure than the cell."], "notes_on_the_results": {"notes": ["Relaxed Tl₃TaS₄: space group I-43m, 8 atoms in the primitive cell, 28.63 Å³ per atom, 6.69 g/cm³", "Neighbours: Tl has 4 S at 3.15 Å [TlS₄, with angles of 72 and 131°]. Ta has 4 S at 2.27 Å [TaS₄ tetrahedron]. S has 1 Ta at 2.27 Å and 3 Tl at 3.15 Å. The shortest Tl–Tl distance is 3.85 Å and Tl–Ta 3.85 Å.", "Formation energy: −0.771 eV per atom, from hcp Tl (space group P6_3/mmc), bcc Ta (space group Im-3m) and orthorhombic S₈ (space group Fddd).", "Magnetism: no moments survive from a start with parallel spins.", "Band gap (SCAN): 2.77 eV, indirect, from N to H. The least direct gap is 2.89 eV, at N. Spin–orbit coupling, which is left out, may narrow this gap. In our tests on 202 insulators with thallium, pooled over methods from PBE and r²SCAN to hybrids and G₀W₀, it took 0.15 eV off the gap in the median, and up to 1.0."]}, "run_times": {"this_calculation": ["VASP, SCAN single point (8 atoms, 3×3×3 k-mesh, spin-polarised, light settings): 1.9 min on 4 vCPUs (AMD EPYC).", "The learned potential PET-OMat, finite-difference Hessian to precondition DFT's relaxation, 2 runs (8 atoms): 10 to 13 s each on 4 vCPUs (AMD EPYC).", "VASP, SCAN relaxation, 2 runs (8 atoms): 3.4 min (3×3×3 k-mesh, 4 steps) and 4.9 min (5×5×5 k-mesh, 3 steps) on 4 vCPUs (AMD EPYC).", "VASP, SCAN single point with band energies (8 atoms, 4×4×4 k-mesh, bands at 28 k-points): 4.0 min on 4 vCPUs (AMD EPYC).", "Together these used 58 vCPU-minutes."]}}